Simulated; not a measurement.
{"formula": "LiSrMnCl6", "space_group": "C2", "property": "band gap", "method": {"name": "HSE06, without phonons or spin–orbit coupling", "program": "dft", "known_error": "In our tests on 44 magnetic insulators of 3d metals, HSE06 missed the measured gap, mostly an edge of absorption, by 0.7 eV on average, and was usually too wide."}, "notes": ["The least direct gap is taken within one spin.", "Coordinates of k are in the reciprocal axes of the conventional cell.", "The remaining notes are on the crystal's structure and ground state.", "r²SCAN+U+rVV10 can choose the wrong magnetic order, or give one to a crystal that really has none.", "With a U, an order of the d orbitals can distort a crystal far more than it really does."], "caution": "The crystal's structure or ground state is in some doubt; see the notes after the results.", "values": {"band_gap_eV": 1.73, "gap_type": "indirect", "valence_top_at": "zone-boundary point k = (0, 0, 0.5)", "conduction_bottom_at": "zone-boundary point k = (0, 1, 0.5)", "least_direct_gap_eV": 1.83, "least_direct_gap_at": "zone-boundary point k = (0, 1, 0.5)", "sizes_of_the_largest_moments_within_atomic_spheres_μB": {"Mn": 3.76}}, "structure": {"cell": {"a": 6.61, "b": 10.651, "c": 6.204, "beta": 92.86}, "sites": [["Li", "2a", 0, 0, 0], ["Sr", "2b", 0, 0.3171, 0.5], ["Mn", "2a", 0, 0.6537, 0], ["Cl", "4c", 0.129, 0.813, 0.2229], ["Cl", "4c", 0.1707, 0.5045, 0.2128], ["Cl", "4c", 0.1908, 0.1397, 0.2371]], "relaxed_in": "r²SCAN+U+rVV10 (U = 1.7 eV on Mn)", "starting_structure": "a calculated one from the Alexandria database"}, "ground_state": {"method": "r²SCAN+U+rVV10", "program": "dft", "energy_above_hull_meV_per_atom": 49, "band_gap_eV": 0.66, "magnetic_order": "ferromagnetic", "kind_of_order_is_decided_in_this_method": false}, "notes_on_the_results": {"notes": ["Both edges belong to the majority spin.", "The remaining notes are on the crystal's structure and ground state.", "The crystal's relaxation began in space group P312 with 9 atoms in the primitive cell, and didn't keep that symmetry.", "The magnetic order is undecided, since the lowest states are too close to rank with confidence.", "The gap depends on the order: in r²SCAN+U+rVV10 and on the same k-points, another state, with opposed spins and no net moment, has a gap that is 0.14 eV wider."]}, "run_times": {"this_property": ["HSE06 single point with band energies (9 atoms, 36 k-points, bands at 5 k-points, spin-polarised): 22 s on 16 vCPUs (Intel Xeon)."]}}